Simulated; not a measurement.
{"formula": "LaScPt2Sn2", "space_group": "P-3m1", "property": "relaxed structure and formation energy", "method": {"name": "r²SCAN", "program": "our DFT code", "known_error": "On alloys and other crystals with few anions or none in our tests, it missed measured formation enthalpies by 0.05 eV per atom and volumes by 1.5% on average. Its competing phases and elements may have used any of our builds. Put on one zero, their energies agreed within 0.13 meV per atom in nine of ten, but about one magnetic run in fifty ended in another state."}, "notes": ["A learned potential took the relaxation's first steps, and DFT finished it. No distortion of lower symmetry was looked for, except any that an order of spins or orbitals brings, so the crystal may be unstable against one.", "The values with spin–orbit coupling rest on a further run, with no atom moved. All the others leave it out. In our tests on six compounds, our DFT code and VASP differed by 0.01 eV per atom on average in the coupling's effect on the formation energy.", "The hull is built from a list of measured and predicted phases of these elements, in the same method. Most of those were relaxed by a learned potential and then loosely by DFT, which in a few left the potential's cell as it was.", "In our tests the cohesive energies of 22 transition metals missed by 0.4 eV per atom on average, and a compound carries its elements' errors in proportion.", "The states at the Fermi level are averaged over about 0.1 eV.", "Our list of phases has no other structure of this formula, so none was compared.", "r²SCAN puts grey tin, the reference for Sn, about 0.1 eV per atom too far below white tin, the metal (against the real difference in Mehl et al., arXiv:2010.07168). So a metal's formation energy can be about 0.1 eV too high for each Sn atom, as our fit to measured intermetallics also finds, with a wide scatter. That changes its energy above the hull only where elemental Sn is a competing phase."], "structure": {"cell": {"a": 4.609, "c": 7.323}, "sites": [["La", "1a", 0, 0, 0], ["Sc", "1b", 0, 0, 0.5], ["Pt", "2d", "1/3", "2/3", 0.3107], ["Sn", "2d", "1/3", "2/3", 0.7093]], "relaxed_in": "r²SCAN", "before_relaxation": {"source": "a guess, made by putting other elements into a known structure and scaling its cell", "space_group": "P-3m1", "cell": {"a": 4.615, "c": 7.506}, "sites": [["La", "1a", 0, 0, 0], ["Sc", "1b", 0, 0, 0.5], ["Pt", "2d", "1/3", "2/3", 0.309], ["Sn", "2d", "1/3", "2/3", 0.7112]]}}, "values": {"formation_energy_eV_per_atom": -1.113, "energy_above_hull_meV_per_atom": 20, "cohesive_energy_eV_per_atom": 5.42, "band_gap_eV": 0.0, "states_at_fermi_level_per_eV_per_atom": 0.31, "unenhanced_sommerfeld_coefficient_mJ_per_K2_per_mol_of_atoms": 0.74, "density_g_per_cm3": 10.0, "volume_Å3_per_atom": 22.45, "magnetic_order": "none", "formation_energy_with_spin_orbit_eV_per_atom": -1.098, "band_gap_with_spin_orbit_eV": 0.0, "states_at_fermi_level_with_spin_orbit_per_eV_per_atom": 0.32, "dimensions_of_bonding": 3, "is_polar": false, "nearest_neighbours_Å": {"Pt–Sn": 2.66, "Sc–Pt": 3.0, "La–Sn": 3.41}, "neighbours": {"La": "6 Sn at 3.41 Å, 6 Pt at 3.50 Å and 2 Sc at 3.66 Å", "Sc": "6 Pt at 3.00 Å, 6 Sn at 3.07 Å and 2 La at 3.66 Å", "Pt": "4 Sn (3 at 2.66 and 1 at 2.92 Å), 3 Sc at 3.00 Å and 3 La at 3.50 Å", "Sn": "4 Pt (3 at 2.66 and 1 at 2.92 Å), 3 Sc at 3.07 Å and 3 La at 3.41 Å"}, "shortest_distances_of_other_pairs_Å": {"Pt–Pt": 3.84}, "lowest_mixture_of_other_formulas": [{"formula": "LaPtSn", "space_group": "P-62m", "share_of_atoms": 0.5, "formation_energy_eV_per_atom": -1.159, "structure_is_from": "the Materials Project"}, {"formula": "ScPtSn", "space_group": "F-43m", "share_of_atoms": 0.5, "formation_energy_eV_per_atom": -1.107, "structure_is_from": "OQMD"}], "energy_above_that_mixture_meV_per_atom": 20}, "notes_on_the_results": {"notes": ["The formation energy is relative to double hcp La, hcp Sc (ferromagnetic in r²SCAN, unlike the real metal; the moments lower that metal by about 40 meV per Sc atom), fcc Pt and grey Sn.", "The ScPtSn in the mixture lies 28 meV per atom below a measured form, which is in space group P-62c (COD 7222598).", "No lower state came from starting with parallel or opposed spins."]}, "run_times": {"relaxation_and_ground_state": ["The learned potential PET-MAD, first guess at the structure, which DFT may not use (6 atoms): 18 s on 4 vCPUs (AMD EPYC).", "Our DFT code, r²SCAN single point, 7 runs: from 7 s (6 atoms, 100 k-points, spin-polarised) to 19 s (12 atoms, 144 k-points, spin-polarised, light settings) on 4 vCPUs (AMD EPYC), summing to 84 s.", "Our DFT code, r²SCAN single point, 2 runs (12 atoms, 144 k-points, spin-polarised, light settings): 8 to 12 s each on 16 vCPUs (AMD EPYC).", "Our DFT code, r²SCAN relaxation (6 atoms, 320 k-points, 5 steps): 18 s on 4 vCPUs (AMD EPYC).", "Our DFT code, r²SCAN single point with band energies (6 atoms, 450 k-points, bands at 207 k-points): 21 s on 4 vCPUs (AMD EPYC).", "Our DFT code, r²SCAN single point with density of states (6 atoms, 196 k-points, 1,568-point k-mesh for the density of states): 13 s on 4 vCPUs (AMD EPYC).", "Our DFT code, r²SCAN+SOC single point with density of states (6 atoms, 196 k-points, 1,568-point k-mesh for the density of states): 12 s on 16 vCPUs (AMD EPYC).", "Together these used 19 vCPU-minutes."]}}